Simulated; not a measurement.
{"formula": "FeTaO4", "space_group": "C2/m", "property": "Bader charges", "method": {"name": "r²SCAN+U (U = 2.5 eV on Fe), with Bader's analysis of the density", "program": "our DFT code", "known_error": "In our tests on over 100 crystals, our DFT code's and VASP's mean charges of an element differed by 0.01 e in the median, and by about 0.3 e at most, in perchlorates, where our DFT code's match a calculation with all the electrons."}, "notes": ["Sites are numbered by element in the order of the structure's list, and are given only where an element's atoms differ by 0.05 e or more.", "A Bader charge is not an oxidation state: in a salt it's usually smaller, and in an alloy it also counts how the atoms share the space.", "Our own script averages the atoms' charges, and gives any maximum of the density on a bond between two like atoms of a non-metal or metalloid to those atoms.", "The values leave out spin–orbit coupling.", "The remaining notes are on the crystal's structure and ground state.", "In our tests on oxides, the gap in r²SCAN with a U missed measured ones by 0.5 eV on average, and was about as often too wide as too narrow.", "r²SCAN+U can choose the wrong magnetic order, or give one to a crystal that really has none."], "structure": {"cell": {"a": 12.554, "b": 3.843, "c": 6.672, "beta": 107.52}, "sites": [["Fe", "4i", 0.197, 0, 0.3061], ["Ta", "4i", 0.1042, 0, 0.7234], ["O", "4i", 0.0545, 0, 0.3687], ["O", "4i", 0.1372, 0, 0.008], ["O", "4i", 0.2563, 0, 0.6485], ["O", "4i", 0.3663, 0, 0.3]], "relaxed_in": "r²SCAN+U (U = 2.5 eV on Fe)", "starting_structure": "a calculated one from the Alexandria database"}, "values": {"mean_charges_e": {"Fe": 1.97, "Ta": 3.01, "O": -1.24}, "charges_of_unlike_sites_e": {"O1": -1.26, "O2": -1.16, "O3": -1.29, "O4": -1.27}, "mean_basin_volumes_Å3": {"Fe": 7.8, "Ta": 9.5, "O": 14.5}}, "ground_state": {"method": "r²SCAN+U", "program": "our DFT code", "energy_above_hull_meV_per_atom": 9, "magnetic_order": "antiferromagnetic"}, "notes_on_the_results": {"notes": ["The remaining notes are on the crystal's structure and ground state.", "The crystal lies 9 meV per atom above another structure of this formula, one from the Materials Project in space group P2/c."]}, "run_times": {"this_property": ["Our DFT code, r²SCAN+U single point with Bader charges (24 atoms, 144 k-points, spin-polarised): 54 s on 16 vCPUs (AMD EPYC)."]}}